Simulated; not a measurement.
{"formula": "MnSO3·3H2O", "space_group": "P2_1/c", "property": "electronic permittivity and Born charges", "method": {"name": "HSE06 perturbation theory, with the ions held, on the structure from r²SCAN+U+rVV10 (U = 1.7 eV on Mn), in its magnetic order", "program": "dft", "known_error": "In our tests of HSE06 on 15 magnetic insulators, beside four in which it gave no value or didn't finish, the electronic permittivity was typically 6% from the measured one, and no crystal's mean error was much over 10%, except in two compounds of Eu, whose values were 20 and 51% too high, but no tested crystal was molecular or hydrogen-bonded or was made of layers or chains."}, "notes": ["The indices and the reflectance, at normal incidence, hold well below the gap and above the vibrations, and the polarisability is by Clausius and Mossotti's relation. A single permittivity is a mean over directions, and the single index and the reflectance follow from the mean electronic permittivity. The principal indices are listed lowest first, and the birefringence is their spread.", "Tensors have x along a and y in the plane of a and b, and a Born tensor is that of the atom at its site's listed position, with a row for each direction of the field. An element's sites are numbered in the structure's order.", "The structure's stability wasn't tested in HSE06.", "The remaining notes are on the crystal's structure and ground state.", "In our tests on oxides of divalent Mn or Ni, the gap in r²SCAN with a U was mostly too narrow, by up to 1.8 eV.", "r²SCAN+U+rVV10 can choose the wrong magnetic order, or give one to a crystal that really has none."], "structure": {"cell": {"a": 6.638, "b": 8.74, "c": 10.384, "beta": 123.69}, "sites": [["Mn", "4e", 0.2168, 0.2402, 0.1415], ["H", "4e", 0.2202, 0.5224, 0.4784], ["H", "4e", 0.3083, 0.6852, 0.7685], ["H", "4e", 0.3199, 0.6751, 0.1006], ["H", "4e", 0.4739, 0.5419, 0.8532], ["H", "4e", 0.4836, 0.0049, 0.131], ["H", "4e", 0.471, 0.6757, 0.0242], ["S", "4e", 0.0003, 0.5701, 0.1736], ["O", "4e", 0.0437, 0.6399, 0.3228], ["O", "4e", 0.0575, 0.7044, 0.1], ["O", "4e", 0.2134, 0.0398, 0.7321], ["O", "4e", 0.3125, 0.0343, 0.0763], ["O", "4e", 0.4669, 0.6542, 0.8585], ["O", "4e", 0.4832, 0.6601, 0.1226]], "relaxed_in": "r²SCAN+U+rVV10 (U = 1.7 eV on Mn)", "starting_structure": "a calculated one from the Materials Project"}, "values": {"electronic_permittivity": 2.58, "refractive_index": 1.61, "principal_refractive_indices": [1.588, 1.599, 1.633], "birefringence": 0.045, "reflectance_below_the_gap": 0.054, "electronic_polarisability_Å3_per_formula_unit": 10.3, "electronic_permittivity_tensor": [[2.59, 0, -0.07], [0, 2.56, 0], [-0.07, 0, 2.6]], "born_charges_e": [{"site": "Mn", "mean": 2.44, "tensor": [[2.43, -0.08, -0.08], [-0.03, 2.54, -0.17], [-0.14, -0.2, 2.36]]}, {"site": "H1", "mean": 0.65, "tensor": [[0.27, -0.04, -0.03], [-0.13, 0.56, -0.39], [0.11, -0.45, 1.13]]}, {"site": "H2", "mean": 0.59, "tensor": [[0.53, -0.21, 0.24], [-0.22, 0.59, -0.38], [0.18, -0.28, 0.64]]}, {"site": "H3", "mean": 0.63, "tensor": [[1.2, -0.06, -0.02], [0.06, 0.37, 0.02], [-0.07, 0.04, 0.31]]}, {"site": "H4", "mean": 0.62, "tensor": [[0.43, -0.04, -0.03], [-0.1, 1.07, -0.05], [-0.02, -0.03, 0.37]]}, {"site": "H5", "mean": 0.62, "tensor": [[0.86, -0.08, 0.48], [0.01, 0.3, -0.07], [0.43, -0.14, 0.7]]}, {"site": "H6", "mean": 0.66, "tensor": [[0.63, -0.01, -0.42], [-0.02, 0.38, 0.02], [-0.42, 0, 0.97]]}, {"site": "S", "mean": 2.36, "tensor": [[2.23, -0.33, -0.84], [-0.49, 2.54, -0.32], [-0.81, -0.33, 2.33]]}, {"site": "O1", "mean": -1.64, "tensor": [[-1.46, 0.61, 1.02], [0.44, -1.26, -0.37], [0.47, -0.42, -2.2]]}, {"site": "O2", "mean": -1.66, "tensor": [[-1.6, -0.57, 0.12], [-0.62, -1.71, 0.3], [0.47, 0.7, -1.68]]}, {"site": "O3", "mean": -1.57, "tensor": [[-1.74, -0.57, -0.43], [-1.05, -1.86, -0.31], [-0.24, -0.01, -1.12]]}, {"site": "O4", "mean": -1.21, "tensor": [[-1.09, 0.2, -0.16], [0.07, -1.14, -0.22], [-0.23, -0.19, -1.41]]}, {"site": "O5", "mean": -1.22, "tensor": [[-1.29, 0.04, 0.05], [0.1, -1.23, 0.24], [0.08, 0.16, -1.13]]}, {"site": "O6", "mean": -1.27, "tensor": [[-1.39, -0.01, 0.11], [-0.04, -1.15, -0.15], [0.16, -0.11, -1.28]]}]}, "measured": ["Measured on MnSO3(H2O)3 (gravegliaite, Pnma): refractive index 1.636 (single crystal, at 589 nm, greatest principal value).", "Measured on MnSO3(H2O)3 (gravegliaite, Pnma): refractive index 1.59 (single crystal, at 589 nm, least principal value)."], "ground_state": {"method": "r²SCAN+U+rVV10", "program": "dft", "energy_above_hull_meV_per_atom": 28, "magnetic_order": "antiferromagnetic"}, "notes_on_the_results": {"notes": ["Light that passes straight through the layers has indices of 1.599 and 1.632, which differ by 0.033."]}, "run_times": {"this_property": ["HSE06 single point (56 atoms, 6 k-points, spin-polarised): 45 s on 16 vCPUs (Intel Xeon).", "HSE06 DFPT permittivity and Born charges with their ground state (56 atoms, 6 k-points, further k-points of its own for the field's response, spin-polarised): 5.1 min on 32 vCPUs (Intel Xeon).", "Together these used 2.9 vCPU-hours."]}}